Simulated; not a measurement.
{"formula": "ZrSiO4", "space_group": "I4_1/amd", "property": "a first look at the mean thermal expansion and, from orthorhombic up, each axis's", "method": {"name": "quasi-harmonic phonons in a learned potential, starting from the crystal as relaxed in r²SCAN", "program": "the learned potential PET-MAD", "settings": {"potential": "PET-MAD"}, "run_in": "PET-MAD", "by_quantity": ["bulk modulus: PET-MAD, Reuss's bound at 300 K, on a structure that the potential relaxed and DFT didn't", "Grüneisen parameter: PET-MAD, quasi-harmonic to first order, on a structure that the potential relaxed and DFT didn't, at 300 K", "heat capacity: PET-MAD, quasi-harmonic to first order, at constant pressure, on a structure that the potential relaxed and DFT didn't, at 300 K", "linear thermal expansion: PET-MAD, quasi-harmonic to first order, on a structure that the potential relaxed and DFT didn't, at 300 K; a mean over directions", "mean linear thermal expansion: PET-MAD, quasi-harmonic to first order, on a structure that the potential relaxed and DFT didn't; a mean over directions"], "in_general": "The potential, not DFT, relaxes the crystal, whose phonons are calculated with it pulled and pushed. Grüneisen's relation gives the expansion, at the volume of 0 K. A potential's phonons can change erratically with strain. Which axis expands most is often wrong. The potential gives the forces and stresses. Our own scripts relax the crystal and take its compliance and force constants by finite differences, phonopy interpolates those, and the scripts sum over the modes.", "caveats": ["This first-order formula was chosen here over the full quasi-harmonic one because it matched measured expansions better, and this crystal may have been among those compared."]}, "caution": "Some of these results are doubtful; see the notes after them.", "structure": {"origin_choice": 2, "cell": {"a": 6.624, "c": 5.988}, "sites": [["Zr", "4a", 0, 0.75, 0.125], ["Si", "4b", 0, 0.25, 0.375], ["O", "16h", 0, 0.066, 0.1959]], "relaxed_in": "r²SCAN", "starting_structure": "a measured one from the Crystallography Open Database"}, "values": {"mean_linear_thermal_expansion_at_300_K_by_a_learned_potential_in_10⁻⁶/K": 3.2, "mean_linear_thermal_expansion_from_300_to_1000_K_by_a_learned_potential_in_10⁻⁶/K": 4.5, "mean_Grüneisen_parameter_at_300_K_by_a_learned_potential": 0.8, "thermal_pressure_coefficient_at_300_K_by_a_learned_potential_in_MPa/K": 2.03, "Reuss_bulk_modulus_at_300_K_by_a_learned_potential_in_GPa": "207.4 (and 214.9 at 0 K without vibrations)", "heat_capacity_at_constant_pressure_at_300_K_by_a_learned_potential_in_J/(K·mol_of_atoms)": 16.9, "thermal_expansion_along_a_at_300_K_by_a_learned_potential_in_10⁻⁶/K": 2.8, "thermal_expansion_along_b_at_300_K_by_a_learned_potential_in_10⁻⁶/K": 2.8, "thermal_expansion_along_c_at_300_K_by_a_learned_potential_in_10⁻⁶/K": 4.0}, "notes_on_the_results": {"notes": ["Thermal expansion, quasi-harmonic to first order, in the learned potential PET-MAD, which learned r²SCAN. The potential itself relaxed the crystal, to 10.95 Å³ per atom, and every value here is for that structure, which DFT didn't relax. The phonons are on a dense mesh, with the crystal pulled and pushed a little. The axes are those of its cell in I4_1/amd, with a = 6.62 and c = 5.99 Å. The values along them are very unsure: the length of our pulls alone can part two equivalent directions by 10 × 10⁻⁶/K, as it did when hcp Zr was treated as orthorhombic. It leaves out electrons, spins, defects, melting and other changes of phase, and any anharmonicity beyond the modes' shift with strain.", "At 300 K the mean linear coefficient is 3.2 × 10⁻⁶/K: 2.8 across c and 4.0 along c. The mean coefficient is 0.8 at 100 K, 2.3 at 200 K, 3.9 at 400 K, 4.3 at 500 K, 4.8 at 700 K, 5.1 at 1000 K and 5.2 at 1300 K, and averages 4.5 from 300 to 1000 K. The modes and the stiffness are kept as at 0 K, so a real crystal's coefficient usually rises further when hot.", "At 300 K the coefficient is the mean Grüneisen parameter, 0.80, times the heat capacity, 2.54 J/(K cm³), over three times the bulk modulus, 208.7 GPa by Reuss's bound, all at the volume that zero-point motion gives at 0 K. The first two multiply to the thermal pressure coefficient, by which the pressure rises at fixed volume: 2.03 MPa/K.", "The lowest third of the modes, at 206 cm⁻¹ on average and with 51% of their kinetic energy on O, have a Grüneisen parameter of 0.42, and add 0.8 × 10⁻⁶/K to the mean coefficient. For the middle third (382 cm⁻¹, 75% on O) those are 1.13 and 1.7, and for the highest (799 cm⁻¹, 74% on O) 1.05 and 0.7.", "If the cell were held, the thermal pressure would grow by 1.85 across c and 2.64 along c, in MPa/K. The compliances that turn that into strain, at the volume of 0 K, are S₁₁ + S₁₂ = 2.67, S₁₃ = −0.80 and S₃₃ = 2.64 per TPa.", "Zero-point motion changes the static crystal's volume by +0.64%, and warming to 300 K by a further +0.14%. That takes the bulk modulus from the static crystal's 214.9 GPa to 207.4. The heat capacity at 300 K is 16.9 J/(K·mol of atoms) at constant volume, and 16.9 at constant pressure."], "on_the_method": {"caveats": ["The phonons are on a dense mesh, with the crystal pulled and pushed a little. The axes are those of its cell in I4_1/amd, with a = 6.62 and c = 5.99 Å. The values along them are very unsure: the length of our pulls alone can part two equivalent directions by 10 × 10⁻⁶/K, as it did when hcp Zr was treated as orthorhombic. It leaves out electrons, spins, defects, melting and other changes of phase, and any anharmonicity beyond the modes' shift with strain."]}}, "run_times": {"this_calculation": ["The learned potential PET-MAD, relaxation (12 atoms): 10 s on 4 vCPUs (AMD EPYC).", "The learned potential PET-MAD, relaxation, and quasi-harmonic phonons in supercells (12-atom unit cell): 2.0 min on 4 vCPUs (AMD EPYC).", "Together these used 8.7 vCPU-minutes."]}}